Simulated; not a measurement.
{"formula": "LaSn2Sb2", "space_group": "Cmcm", "property": "relaxed structure and formation energy", "method": {"name": "r²SCAN+rVV10", "program": "dft"}, "notes": ["The values with spin–orbit coupling rest on a further run, with no atom moved. All the others leave it out.", "The hull is built from a list of measured and predicted phases of these elements, in the same method. Most of those were relaxed by a learned potential and then loosely by DFT, which in a few left the potential's cell as it was.", "The states at the Fermi level are averaged over about 0.1 eV.", "A label such as Sn1 counts that element's sites, in the structure's order.", "The formation energy is relative to double hcp La, grey Sn and rhombohedral Sb.", "Our list of phases has no other structure of this formula, so none was compared."], "values": {"formation_energy_eV_per_atom": -0.539, "energy_above_hull_meV_per_atom": 87, "cohesive_energy_eV_per_atom": 3.89, "band_gap_eV": 0.0, "states_at_fermi_level_per_eV_per_atom": 0.32, "unenhanced_sommerfeld_coefficient_mJ_per_K2_per_mol_of_atoms": 0.76, "density_g_per_cm3": 6.97, "volume_Å3_per_atom": 29.55, "magnetic_order": "none", "formation_energy_with_spin_orbit_eV_per_atom": -0.54, "band_gap_with_spin_orbit_eV": 0.0, "states_at_fermi_level_with_spin_orbit_per_eV_per_atom": 0.32, "dimensions_of_bonding": 3, "is_polar": false, "nearest_neighbours_Å": {"Sn–Sn": 3.07, "Sn–Sb": 3.09, "Sb–Sb": 3.11, "La–Sb": 3.26}, "neighbours": {"La": "8 Sb (4 at 3.26, 2 at 3.37 and 2 at 3.40 Å) and 2 Sn at 3.91 Å [2 more Sn at 4.56 Å]", "Sn1": "8 Sn (2 at 3.07, 4 at 3.22 and 2 at 3.62 Å)", "Sn2": "2 Sb at 3.09 Å, 6 Sn (4 at 3.22 and 2 at 3.62 Å) and 2 La at 3.91 Å", "Sb1": "2 Sn at 3.09 Å and 4 La at 3.26 Å", "Sb2": "4 Sb at 3.11 Å and 4 La (2 at 3.37 and 2 at 3.40 Å)"}, "lowest_mixture_of_other_formulas": [{"formula": "LaSb2", "space_group": "Cmce", "share_of_atoms": 0.6, "formation_energy_eV_per_atom": -1.043, "structure_is_from": "the Materials Project"}, {"formula": "Sn", "share_of_atoms": 0.4}], "energy_above_that_mixture_meV_per_atom": 87}, "structure": {"cell": {"a": 4.301, "b": 30.576, "c": 4.493}, "sites": [["La", "4c", 0, 0.1659, 0.25], ["Sn", "4c", 0, 0.5343, 0.25], ["Sn", "4c", 0, 0.939, 0.25], ["Sb", "4c", 0, 0.3662, 0.25], ["Sb", "4c", 0, 0.7506, 0.25]], "relaxed_in": "r²SCAN+rVV10", "before_relaxation": {"source": "a calculated one from the Alexandria database", "space_group": "Cmcm", "cell": {"a": 4.508, "b": 28.33, "c": 4.564}, "sites": [["La", "4c", 0, 0.1598, 0.25], ["Sn", "4c", 0, 0.5469, 0.25], ["Sn", "4c", 0, 0.9478, 0.25], ["Sb", "4c", 0, 0.3636, 0.25], ["Sb", "4c", 0, 0.7502, 0.25]]}}, "notes_on_the_results": {"notes": ["DFT reaches this structure both by itself and after a learned potential has taken the relaxation's first steps. No distortion of lower symmetry was looked for, except any that an order of spins or orbitals brings, so the crystal may be unstable against one.", "No moments survive from a start with parallel spins."], "on_the_method": {"known_error": "On compounds with a large volume per atom in our tests, it missed measured formation enthalpies by 0.06 eV per atom and volumes by 1.7% on average. Its competing phases and elements may have used any of our builds. Put on one zero, their energies agreed within 0.13 meV per atom in nine of ten, but about one magnetic run in fifty ended in another state."}}, "run_times": {"relaxation_and_ground_state": ["The learned potential PET-MAD, first guess at the structure, which DFT may not use (10 atoms): 10 s on 4 vCPUs (AMD EPYC).", "r²SCAN+rVV10 single point, 3 runs (10 atoms): from 15 s (120 k-points, light settings) to 19 s (48 k-points, spin-polarised) on 4 vCPUs (AMD EPYC), summing to 50 s.", "r²SCAN+rVV10 single point, 2 runs (10 atoms): 8 s (120 k-points, spin-polarised, light settings) and 12 s (495 k-points) on 16 vCPUs (AMD EPYC).", "r²SCAN+rVV10 relaxation, 3 runs (10 atoms): from 9 s (72 k-points, 4 steps) to 20 s (140 k-points, 8 steps) on 16 vCPUs, summing to 44 s.", "r²SCAN+rVV10 single point with band energies (10 atoms, 243 k-points, bands at 166 k-points): 12 s on 16 vCPUs (AMD EPYC).", "r²SCAN+rVV10 single point with density of states (10 atoms, 100 k-points, 800-point k-mesh for the density of states): 12 s on 16 vCPUs (AMD EPYC).", "r²SCAN+rVV10+SOC single point with density of states (10 atoms, 100 k-points, 800-point k-mesh for the density of states): 43 s on 16 vCPUs (AMD EPYC).", "Together these used 39 vCPU-minutes."]}}